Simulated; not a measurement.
{"formula": "Mg2PdGa8", "space_group": "P4/mmm", "property": "plasma frequency and Fermi velocity", "method": {"name": "r²SCAN", "program": "The DFT code and BoltzTraP2 26.3.1", "known_error": "In our tests on 28 metals, its plasma frequencies missed the measured ones by 13% in the median and were mostly too high, most of all in the magnets Fe and FeSn, at 1.7 and 2.6 times the measured."}, "notes": ["BoltzTraP2 interpolated the bands from 1734 irreducible k-points. The sums over the Fermi surface are at 300 K, without spin–orbit coupling. The plasma frequency is Drude's, unscreened. All electrons are taken to have one mean free path λ, which isn't calculated. Correlations that make electrons heavier are left out."], "values": {"plasma_frequency_eV": 7.3, "rms_fermi_velocity_1e5_m_per_s": 10.4, "resistivity_times_mean_free_path_1e-16_ohm_m2": 10.1, "lowest_plasma_frequency_eV": 6.54, "highest_plasma_frequency_eV": 7.65, "resistivity_times_mean_free_path_along_best_axis_1e-16_ohm_m2": 9.4, "resistivity_times_mean_free_path_along_worst_axis_1e-16_ohm_m2": 11.7}, "structure": {"cell": {"a": 4.194, "c": 11.012}, "sites": [["Mg", "2g", 0, 0, 0.317], ["Pd", "1a", 0, 0, 0], ["Ga", "2e", 0, 0.5, 0.5], ["Ga", "2h", 0.5, 0.5, 0.3038], ["Ga", "4i", 0, 0.5, 0.1339]], "relaxed_in": "r²SCAN", "starting_structure": "a calculated one from the Alexandria database"}, "ground_state": {"method": "r²SCAN", "program": "dft", "energy_above_hull_meV_per_atom": 78, "magnetic_order": "none"}, "notes_on_the_results": {"notes": ["The plasma frequency is 7.65 eV in the ab plane and 6.54 along c, with a root mean square of 7.30. On their own k-mesh, these sums have 0.33 states per eV and atom at the Fermi level.", "The resistivity times λ is 9.40 × 10⁻¹⁶ Ω m² in the ab plane and 11.7 along c, with a harmonic mean of 10.1."]}, "run_times": {"this_property": ["r²SCAN single point with band energies (11 atoms, 256 k-points, bands at 50 k-points): 19 s on 4 vCPUs (Intel Xeon).", "r²SCAN single point with band energies, 8 runs (11 atoms, 256 k-points): from 9 s (bands at 115 k-points) to 49 s (bands at 1,734 k-points) on 16 vCPUs (AMD EPYC), summing to 2.8 min.", "BoltzTraP2, band interpolation and Boltzmann transport, 5 runs (11 atoms, 8 bands): from 13 s (270 irreducible k-points) to 36 s (1,734 irreducible k-points) on 4 vCPUs (AMD EPYC), summing to 98 s.", "Together these used 53 vCPU-minutes."]}}